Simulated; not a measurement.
{"formula": "SiSe2", "space_group": "P2_1/c", "property": "point defect", "of": {"defect": "Br on Se's site", "site": ["Se", "4e", 0.4929, 0.1918, 0.7288]}, "method": {"name": "HSE06 supercell at one k-point, with the atoms held where r²SCAN+rVV10 left them after a search in PBEsol, and corrected for its size", "program": "VASP 6.6.1, with our DFT code for the band gap and the permittivities, and pydefect 0.10.1 for the correction", "known_error": "Twenty donors' levels were 0.13 eV from measured ones on average, but the eight deeper than 0.1 eV were 0.3 off and the worst 1.2."}, "notes": ["Charges from +1 to −3 were calculated, in a supercell of 72 atoms whose images lie 9.6 Å apart. There, at one mean-value k-point, away from Γ, VASP relaxed 20 defect structures with PBEsol, and then, with r²SCAN+rVV10, the best at each charge that the defect held. A relaxation stops, often at its first step in the second functional, once it is predicted to gain under 4 meV more in the first or 8 meV in the second, and that gain is counted. One that runs out of steps may have up to 50 meV left. The size correction (after Kumagai and Oba) uses a static permittivity of 5.0 to 7.2 by axis. Of three sites it is on the one that is lowest at a charge of +1, by 0.02 and 0.03 eV in PBEsol. Its other charges were started only there, and on another site its levels may differ. Of the four sites that Se has, only three were calculated.", "Only the nearest neighbours are listed, so longer bonds may be left out.", "The remaining notes are on the crystal's structure and ground state.", "The gap in r²SCAN+rVV10 is typically 20 to 30% too narrow, by our tests."], "caution": "Some of these results are doubtful; see the notes after them.", "values": {"host_band_gap_eV": 3.24, "stable_charges": [1, 0, -1], "transition_levels": [{"charges": "+1/0", "above_valence_band_eV": 2.03, "below_conduction_band_eV": 1.21}, {"charges": "0/-1", "above_valence_band_eV": 2.15, "below_conduction_band_eV": 1.09}]}, "structure": {"cell": {"a": 6.302, "b": 16.984, "c": 6.173, "beta": 100.23}, "sites": [["Si", "4e", 0.1231, 0.0644, 0.1221], ["Si", "4e", 0.3649, 0.1951, 0.3578], ["Se", "4e", 0.0084, 0.0488, 0.7524], ["Se", "4e", -0.0024, 0.6809, 0.2584], ["Se", "4e", 0.4929, 0.1918, 0.7288], ["Se", "4e", 0.4856, 0.0778, 0.2434]], "relaxed_in": "r²SCAN+rVV10", "starting_structure": "a calculated one from the Materials Cloud three-dimensional crystals database, as copied in the data set Massive Atomic Diversity"}, "ground_state": {"method": "r²SCAN+rVV10", "program": "our DFT code", "energy_above_hull_meV_per_atom": 0, "magnetic_order": "none"}, "notes_on_the_results": {"notes": ["VASP then ran HSE06 on five of the defect's structures and on the perfect cell, with the atoms held. Those are the states that were stable in r²SCAN or might become so, and the hybrid hasn't tested any other charge. The valence-band top is the perfect cell's highest level, moved by r²SCAN's step from its k-point to the true top, and the gap of 3.2 eV is HSE06's by our DFT code.", "As the Fermi level rises through the gap, the defect's charge goes from +1 to 0, then −1. (+1/0) lies 2.03 eV above the valence-band top and 1.21 eV below the conduction-band bottom. (0/−1) lies 2.15 eV above the valence-band top and 1.09 eV below the conduction-band bottom.", "Counting from the valence-band top, the study from r²SCAN+rVV10's energies, in the same gap, has (+1/0) at 1.95 eV; (0/−1) at 2.10 eV.", "At a charge of +1, it has 2 Si at 2.43 Å, where Se had 2 Si at 2.29 Å. At a charge of 0, with one unpaired electron and 60% of the atoms' spin on one Si and one Se, it has 1 Si at 2.24 Å, where Se had 2 Si at 2.29 Å (of which 1 Si is now 3.01 Å away), and lies 0.5 Å off the site. At a charge of −1, it has 1 Si at 2.35 Å, where Se had 2 Si at 2.29 Å (of which 1 Si is now 3.11 Å away), and lies 1.0 Å off the site, and 2 Si atoms have moved 0.6 to 0.7 Å off their sites.", "The charge 0 is stable by only 0.06 eV, which is within this method's error, so it may not be stable at all. HSE06 often makes so wide a gap too narrow, by a few tenths of an eV or, in the widest, by over 2 eV, so levels may lie further from one edge or both than is given, and one just inside the true gap may be missed."]}, "run_times": {"this_property": ["Our DFT code, r²SCAN single point, 2 runs (24 atoms): 21 s (16 k-points) and 58 s (64 k-points) on 4 vCPUs (Intel Xeon 6975P-C).", "Our DFT code, r²SCAN single point with band energies, 4 runs (24 atoms): from 17 s (30 k-points, bands at 4 k-points) to 80 s (16 k-points, bands at 30 k-points) on 4 vCPUs, summing to 3.1 min.", "Our DFT code, HSE06 single point with band energies (24 atoms, 16 k-points, bands at 2 k-points): 3.0 min on 32 vCPUs (AMD EPYC).", "Our DFT code, r²SCAN DFPT Γ-point phonons, permittivity and Born charges with their ground state (24 atoms, 30 k-points, further k-points of its own for the field's response): 8 s on one H100 GPU.", "pydefect, finite-size charge corrections, 25 runs: 1 to 3 s each on 4 vCPUs (AMD EPYC), summing to 55 s.", "Its runs, timed or not, include those on the perfect crystal, and the semilocal search for the defect's structures."]}}